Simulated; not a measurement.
{"formula": "AmAu4", "space_group": "I4/mmm", "property": "Mössbauer parameters", "of": {"nucleus": "197Au"}, "method": {"name": "r²SCAN", "program": "dft", "known_error": "Those of linear gold(I) were 11 to 38% too small, and those of square-planar gold(III) up to 1.9 mm/s off, most of all where the measured one is near zero. These runs use the DFT code's usual PAW data, as the ground state did."}, "notes": ["The hyperfine field rests on the calculated magnetic order, leaves out its orbital and dipolar parts, which can be as large, and isn't given as a value. It has hardly been tested at this nucleus, and may be several times off.", "Spin–orbit coupling is left out, which can move the gradients at and beside Am and Au. In our tests it moved some heavy elements' by next to nothing, and Bi's in Bi₂Se₃ by over half.", "The gradients are those of the magnetic state, whose order, uneven filling of the orbitals or slight distortion can give a site a gradient or an asymmetry that the structure's symmetry forbids.", "A range runs over a site's atoms, which the magnetic state makes differ.", "The line was fitted to shifts from −1.47 to +2.45 mm/s, so one outside that range may be further off.", "The remaining notes are on the crystal's structure and ground state.", "Nearly all the compounds of Am from which the hull is built are copies of like elements' compounds, so a missing competing phase is likelier than usual.", "A partly filled 5f shell has several states in r²SCAN, and a calculation can end in one that is up to 0.1 eV per atom above the lowest, with another gap and another ranking of the magnetic orders. In our tests, r²SCAN's volumes for metals with moments on americium ran from 4 to 15% too large. In our tests against measurement, r²SCAN bound trivalent americium too weakly, by about 0.8 eV for each Am atom, and tetravalent by 0.4. So it can make americium divalent where it really isn't.", "The ground state's moments on americium are the spins alone, without the orbital moments that spin–orbit coupling brings. In trivalent americium, the usual kind, the orbital moment cancels the spin, so americium may really have no moment.", "DFT can miss strong correlation in the 5f bands of americium, so the real states at the Fermi level may be quite different.", "r²SCAN can give a metal moments that are too large, or that the real one lacks, and can choose the wrong order."], "caution": "The crystal's structure or ground state is in some doubt; see the notes after the results.", "structure": {"cell": {"a": 6.59, "c": 4.884}, "sites": [["Am", "2a", 0, 0, 0], ["Au", "8j", 0.2017, 0.5, 0]], "relaxed_in": "r²SCAN", "starting_structure": "a guess, made by putting other elements into another crystal's structure, with its cell estimated from like compounds, by learned potentials and a fit to DFT's volumes"}, "values": {"sites": {"Au": {"isomer_shift_mm_per_s": null, "quadrupole_splitting_mm_per_s": -1.76, "Vzz_1e21_V_per_m2": {"from": -16.1, "to": -15.6}, "asymmetry": {"from": 0.51, "to": 0.54}, "Vzz_axis": "at right angles to c (towards a neighbouring Au)", "contact_hyperfine_field_T": null}}}, "ground_state": {"method": "r²SCAN", "program": "dft", "energy_above_hull_meV_per_atom": 40, "magnetic_order": "antiferromagnetic"}, "notes_on_the_results": {"notes": ["The parameters are for atoms at rest. Velocities are for the γ ray of 77.3 keV. The splitting has the sign of eQVzz, for the ground level's tabulated quadrupole moment Q of +547 mb (Stone, IAEA, INDC(NDS)-0833, 2021).", "At Au the isomer shift comes out as +3.00 to +3.01 mm/s.", "At Au the calculation gives a contact hyperfine field of size 0.0 to 10.2 T.", "By Löwdin's projections in the DFT code, Au's d orbitals hold 9.71 electrons, and dxy + dx²−y² − (dxz + dyz)/2 − dz² is +0.04, with z along the axis of Vzz. These counts move charge from anions to cations, so they compare only between sites with like neighbours, and to about 0.03 electron. A positive imbalance makes Vzz more positive, but uneven p orbitals, which aren't counted, often outweigh it.", "The isomer shift is against a source in Pt, from the density at the nucleus by a straight line that is fitted to the measured shifts of 12 sites. It misses those by nearly a fifth of their range, so the shift isn't given as a value.", "The remaining notes are on the crystal's structure and ground state.", "In its magnetic order, a distortion strains the crystal by up to 0.4% and shifts atoms by up to 0.01 Å, which is averaged out in the structure that is given.", "Spin–orbit coupling takes the ground state's density of states at the Fermi level from 0.49 to 0.86 per eV per atom. So large a change may come from a sharp peak, and is then unreliable."]}, "run_times": {"this_property": ["r²SCAN single point with electric field gradients (10 atoms, 2,000 k-points, spin-polarised): 2.6 min on 16 vCPUs (Intel Xeon).", "r²SCAN single point with electric field gradients on a coarser k-mesh as a check (10 atoms, 1,008 k-points, spin-polarised): 2.8 min on 16 vCPUs (Intel Xeon).", "r²SCAN single point (10 atoms, 432 k-points, spin-polarised): 74 s on 16 vCPUs (Intel Xeon).", "Together these used 1.8 vCPU-hours."]}}